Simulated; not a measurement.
{"formula": "MnCo4Al5", "space_group": "P4/mmm", "property": "plasma frequency and Fermi velocity", "method": {"name": "r²SCAN", "program": "The DFT code and BoltzTraP2 26.3.1", "known_error": "In our tests on 28 metals, its plasma frequencies missed the measured ones by 13% in the median and were mostly too high, most of all in the magnets Fe and FeSn, at 1.7 and 2.6 times the measured."}, "notes": ["BoltzTraP2 interpolated the bands from 648 irreducible k-points. The sums over the Fermi surface are at 300 K, without spin–orbit coupling. The plasma frequency is Drude's, unscreened. All electrons are taken to have one mean free path λ, which isn't calculated. Correlations that make electrons heavier are left out.", "These are the figures of the magnetic order that is given, and can change much with that order.", "The remaining notes are on the crystal's structure and ground state.", "r²SCAN puts the magnetic metals Cr, Fe and Co too low in energy beside many of their compounds, so one that has been made can seem unstable, most of all where that element is among its competing phases.", "r²SCAN can give a metal moments that are too large, or that the real one lacks, and can choose the wrong order."], "values": {"plasma_frequency_eV": 3.59, "rms_fermi_velocity_1e5_m_per_s": 4.43, "resistivity_times_mean_free_path_1e-16_ohm_m2": 17.9, "lowest_plasma_frequency_eV": 1.75, "highest_plasma_frequency_eV": 4.21, "resistivity_times_mean_free_path_along_best_axis_1e-16_ohm_m2": 12.8, "resistivity_times_mean_free_path_along_worst_axis_1e-16_ohm_m2": 86.1}, "structure": {"cell": {"a": 2.855, "c": 14.416}, "sites": [["Mn", "1a", 0, 0, 0], ["Co", "2g", 0, 0, 0.2081], ["Co", "2g", 0, 0, 0.403], ["Al", "1d", 0.5, 0.5, 0.5], ["Al", "2h", 0.5, 0.5, 0.1136], ["Al", "2h", 0.5, 0.5, 0.306]], "relaxed_in": "r²SCAN", "starting_structure": "a calculated one from the Alexandria database"}, "ground_state": {"method": "r²SCAN", "program": "dft", "energy_above_hull_meV_per_atom": 10, "magnetic_order": "antiferromagnetic"}, "notes_on_the_results": {"notes": ["The plasma frequency is 4.21 eV in the ab plane and 1.75 along c, with a root mean square of 3.59. On their own k-mesh, these sums have 0.29 states per eV and atom at the Fermi level.", "The resistivity times λ is 12.8 × 10⁻¹⁶ Ω m² in the ab plane and 86.1 along c, with a harmonic mean of 17.9."]}, "run_times": {"this_property": ["r²SCAN single point with band energies, 8 runs (20 atoms, 392 k-points, spin-polarised): from 25 s (bands at 55 k-points) to 55 s (bands at 320 k-points) on 16 vCPUs (AMD EPYC), summing to 5.6 min.", "BoltzTraP2, band interpolation and Boltzmann transport, 4 runs (20 atoms, 32 bands): from 8 s (126 irreducible k-points) to 14 s (648 irreducible k-points) on 4 vCPUs (AMD EPYC), summing to 40 s.", "Together these used 92 vCPU-minutes."]}}